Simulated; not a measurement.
{"formula": "Tl2TeI6", "space_group": "P2_1/c", "property": "relaxed structure and ground state", "method": {"name": "r²SCAN-L", "program": "VASP 6.6.1", "in_general": "The crystal is relaxed with density functional theory in VASP, a plane-wave PAW code, using r²SCAN-L, a meta-GGA functional that takes the density's Laplacian in place of the orbitals' kinetic energy, with spin. DFT starts from a learned potential's guess (PET-MAD or PET-OMat) where that lies near the starting structure, and from the starting structure too where the guess goes far. A few collinear magnetic orders are tried wherever a moment survives, and the relaxation keeps the starting symmetry unless such an order lowers it. All this is at 0 K, for perfectly ordered crystals, without zero-point energy, spin–orbit coupling, a Hubbard U or long-range dispersion forces. VASP gives the energies, forces and stresses, and our own optimiser moves the atoms and the cell, with the stress corrected for the finite cutoff. With moments it converges badly in VASP at these settings. In our tests on 16 small magnets a tenth of its runs failed, and only four crystals had a result after four or more hours on 16 CPUs. Four elements that it doesn't take here converged in it to energies that seem too low by over 0.1 eV per atom, and a compound could do the same.", "caveats": ["Spin–orbit coupling, which is left out, may narrow this gap. In our tests on 202 insulators with thallium, pooled over methods from PBE and r²SCAN to hybrids and G₀W₀, it took 0.15 eV off the gap in the median, and up to 1.0.", "In our tests this functional took one or more elements, which it isn't run on, to energies that seem too low by over 0.1 eV per atom. A compound could do the same."]}, "values": {"volume_Å3_per_atom": 42.54, "density_g_per_cm3": 5.63, "formation_energy_eV_per_atom": -0.44, "band_gap_eV": 1.68, "least_direct_gap_eV": 1.79, "magnetic_order": "none"}, "structure": {"cell": {"a": 7.891, "b": 8.52, "c": 13.788, "beta": 124.3}, "sites": [["Tl", "4e", 0.2832, 0.0945, 0.7523], ["Te", "2a", 0, 0, 0], ["I", "4e", 0.1645, 0.0078, 0.2535], ["I", "4e", 0.2272, 0.7024, 0.0391], ["I", "4e", 0.3537, 0.1895, 0.0446]], "relaxed_in": "r²SCAN-L", "starting_structure": "a measured one from the Crystallography Open Database", "before_relaxation": {"space_group": "P2_1/c", "cell": {"a": 7.765, "b": 8.174, "c": 13.756, "beta": 124.2}, "sites": [["Tl", "4e", 0.2902, 0.0815, 0.7551], ["Te", "2a", 0, 0, 0], ["I", "4e", 0.1817, 0.0024, 0.2526], ["I", "4e", 0.2366, 0.7084, 0.025], ["I", "4e", 0.3555, 0.1926, 0.0439]]}}, "measured": ["Measured at an unlisted temperature: a = 7.765 Å, b = 8.174 Å, c = 13.756 Å and β = 124.20° (Journal of Alloys and Compounds 367, 115, 2004; COD 1533514). The relaxed volume is 6.0% larger. In the measured cell, the relaxed fractional coordinates put every atom within 0.25 Å of its measured place."], "notes_on_the_results": {"notes": ["Relaxed Tl₂TeI₆: space group P2_1/c, 18 atoms in the primitive cell, 42.54 Å³ per atom, 5.63 g/cm³", "Neighbours: Tl has 8 I at 3.52 to 3.87 Å [1 more I at 4.49 Å]. Te has 6 I at 2.97 Å [TeI₆ octahedron]. I1 has 1 Te at 2.97 Å and 2 Tl at 3.52 and 3.60 Å. I2 has 1 Te at 2.97 Å and 3 Tl (1 at 3.70, 1 at 3.71 and 1 at 3.87 Å). I3 has 1 Te at 2.97 Å and 3 Tl (1 at 3.59, 1 at 3.70 and 1 at 3.83 Å).", "DFT ends in this structure both from the starting structure and from a learned potential's guess.", "Formation energy: −0.440 eV per atom, from hcp Tl (space group P6_3/mmc), trigonal Te (space group P3_121) and solid I₂ (space group Cmce).", "Magnetism: no moments survive from a start with parallel spins.", "Band gap (r²SCAN-L): 1.68 eV, indirect, from a point near k = (0.06, 0.21, −0.17) to the zone-boundary point k = (0.5, 0, 0). The least direct gap is 1.79 eV, at the zone-boundary point k = (0.5, 0, 0). Spin–orbit coupling, which is left out, may narrow this gap. In our tests on 202 insulators with thallium, pooled over methods from PBE and r²SCAN to hybrids and G₀W₀, it took 0.15 eV off the gap in the median, and up to 1.0. Here k is in the reciprocal axes of the conventional cell."]}, "run_times": {"this_calculation": ["VASP, r²SCAN-L single point, 2 runs (18 atoms, 8 k-points, spin-polarised, light settings): 4.8 to 9.5 min each on 16 vCPUs (AMD EPYC).", "The learned potential PET-OMat, finite-difference Hessian to precondition DFT's relaxation, 3 runs (18 atoms): 9 to 11 s each on 4 vCPUs, summing to 30 s.", "VASP, r²SCAN-L relaxation, 2 runs (18 atoms): 16 min (4 k-points, 7 steps) and 30 min (8 k-points, 5 steps) on 16 vCPUs.", "VASP, r²SCAN-L relaxation (18 atoms, 36 k-points, 3 steps): 16 min on 32 vCPUs (AMD EPYC).", "VASP, r²SCAN-L single point with band energies (18 atoms, 12 k-points, bands at 99 k-points): 46 min on 16 vCPUs (AMD EPYC).", "Together these used 37 vCPU-hours."]}}